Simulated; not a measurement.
{"formula": "SrF2", "space_group": "Fm-3m", "property": "Seebeck coefficient against doping and temperature", "of": {"carriers": "holes"}, "method": {"name": "Boltzmann equation at a constant relaxation time, on r²SCAN's bands with spin–orbit coupling", "program": "The DFT code and BoltzTraP2 26.3.1", "known_error": "In our only tests with gaps over 1 eV in r²SCAN, on three oxides and TiCoSb, whose gaps reach 2.2 eV, it fell short of all 14 measured coefficients, typically by a third."}, "notes": ["BoltzTraP2 interpolated the bands from 142 k-points that symmetry leaves distinct, and misses further points near the edges by about 2 meV.", "Each mass is that of one parabolic band with as many holes and the same conductivity or Seebeck coefficient.", "While one sign of carrier conducts, the coefficient depends on how the relaxation time changes with energy, and not on its length. The second set of values has scattering in proportion to the density of states, which in doped crystals missed measurements by more, nearly always falling short, and sometimes had the wrong sign.", "Doping only moves the Fermi level in the static crystal's bands, which is crude at 10²¹ per cm³. Phonon drag and polarons are left out, and whether the crystal can be so doped or so heated isn't calculated.", "The remaining notes are on the crystal's structure and ground state.", "The gap of a halide in r²SCAN is typically 25 to 35% too narrow, by our tests."], "caution": "Some of these results are doubtful; see the notes after them.", "values": {"net_doping_per_cm3": [1e+18, 1e+19, 1e+20, 1e+21], "seebeck_coefficient_microvolt_per_K": {"300 K": [843, 645, 448, 262], "600 K": [938, 739, 541, 344], "900 K": [978, 780, 582, 384]}, "seebeck_coefficient_with_scattering_by_density_of_states_microvolt_per_K": {"300 K": [728, 529, 333, 149], "600 K": [863, 665, 467, 274], "900 K": [942, 745, 547, 351]}, "conductivity_over_relaxation_time_1e18_per_ohm_m_s": {"300 K": [0.0088, 0.088, 0.88, 8.3], "600 K": [0.0059, 0.059, 0.59, 5.8], "900 K": [0.0048, 0.048, 0.48, 4.7]}, "fermi_level_below_the_valence_band_top_eV": {"300 K": [-0.18, -0.12, -0.06, 0.0], "600 K": [-0.44, -0.32, -0.2, -0.08], "900 K": [-0.71, -0.54, -0.36, -0.18]}, "conductivity_mass_in_electron_masses": {"300 K": [3.2, 3.2, 3.2, 3.4], "600 K": [4.8, 4.8, 4.8, 4.9], "900 K": [5.9, 5.9, 5.9, 5.9]}, "seebeck_mass_in_electron_masses": {"300 K": [15, 15, 15, 16], "600 K": [16, 16, 16, 16], "900 K": [14, 14, 14, 14]}, "highest_power_factor_over_relaxation_time_1e10_W_per_m_K2_s": {"300 K": 57, "600 K": 69, "900 K": 70}, "doping_at_that_power_factor_per_cm3": {"300 K": 1e+21, "600 K": 1e+21, "900 K": 1e+21}, "seebeck_coefficient_at_that_power_factor_microvolt_per_K": {"300 K": 262, "600 K": 344, "900 K": 384}, "gap_of_these_bands_eV": 7.6}, "structure": {"cell": {"a": 5.791}, "sites": [["Sr", "4a", 0, 0, 0], ["F", "8c", 0.25, 0.25, 0.25]], "relaxed_in": "r²SCAN", "starting_structure": "a calculated one from the Materials Project"}, "ground_state": {"method": "r²SCAN", "program": "dft", "energy_above_hull_meV_per_atom": 0, "magnetic_order": "none"}, "notes_on_the_results": {"notes": ["The bands have a gap of 7.60 eV, against a gap of 7.60 eV without spin–orbit coupling.", "Within 0.3 eV of their top, the valence bands have maxima at X (3 valleys), at a point near k = (0.35, 0, 0) (one valley, 0.06 eV lower), at Γ (one valley, 0.08 eV lower), at Γ (one valley, 0.16 eV lower) and further off at other points. Here k is in the reciprocal axes of the conventional cell. Valleys with a barrier of under 15 meV between them count as one.", "The highest power factor is sought among the dopings of 10¹⁷ to 10²¹ per cm³ that give the coefficient the carriers' own sign, and leave the Fermi level within 0.5 eV of the gap. At 300, 600 and 900 K it is still rising at one of those limits.", "The remaining notes are on the crystal's structure and ground state.", "The crystal's relaxation began in space group Pnma with 12 atoms in the primitive cell, and ended within 0.03 Å of the higher symmetry of space group Fm-3m."]}, "run_times": {"this_property": ["r²SCAN+SOC single point with band energies, 3 runs (3 atoms, 6×6×6 k-mesh): from 6 s (bands at 35 k-points) to 10 s (bands at 133 k-points) on 4 vCPUs (AMD EPYC), summing to 22 s.", "BoltzTraP2, band interpolation and Boltzmann transport (3 atoms, 6 bands, 142 irreducible k-points): 12 s on 4 vCPUs (AMD EPYC).", "BoltzTraP2, band interpolation and search for valleys (3 atoms, 6 bands, 142 irreducible k-points): 6 s on 4 vCPUs (AMD EPYC).", "Together these used 2.7 vCPU-minutes."]}}